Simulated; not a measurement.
{"material": "amorphous Al₀.₈Ca₀.₂O₁.₀₂N₀.₂₅ on monolayer MoS₂", "family": "amorphous insulators on monolayer channels", "design": {"channel": "MoS2", "host": "Al", "guest": "Ca", "share": 0.2, "nitrogen": 0.2}, "what": "one periodic stack of amorphous Al₀.₈Ca₀.₂O₁.₀₂N₀.₂₅ and monolayer MoS₂, with two interfaces", "formula": "Al48Ca12Mo12H8N16O64S24", "method": "A stack is periodic, with one perfect trigonal prismatic sheet of 12 formula units between the two faces of a film of the insulator. The film was melted and quenched alone by the learned potential PET-MAD, with every mass set to 25 u, and four hydrogens on each face, which extra anions balance (two H₂O in an oxide). Restraints kept it within 21 Å, the anions apart, and each hydrogen on an anion near its face. That potential, with D3's dispersion, laid the sheet on the film and set the stack's height. Then r²SCAN+rVV10 relaxed its atoms for up to about eight steps at Γ, and r²SCAN at one other k-point lined up the sheet and the film's middle by the potentials at their atoms. The insulator's edges are medians over 6 cells of the glass alone, which PET-MAD quenched and r²SCAN relaxed. They are from PBE0 with 1/ε∞ of exact exchange, in one snapshot of PET-MAD's zero-point and 300 K vibrations. The sheet is cut from the 2H crystal, as r²SCAN+rVV10 relaxes that. Its edges are the free sheet's in HSE06, each moved as spin–orbit coupling moves r²SCAN's. The code is our DFT code, but for the crystal, the spin–orbit shifts and the glass's ε∞, which are VASP's.", "check_against_measurements": {"summary": "This method failed its check, against 20 barriers for holes by photoemission on MoS₂ and WS₂ of one or more layers. A change of insulator was 1.31 eV off (root mean square), where 0.5 was allowed and predicting no change gives 1.28. The values were 1.0 eV off, and the worst, one each of TiO₂ and ZnO, 2.5 eV. Three changes of channel on silica were 0.95 eV off, against 0.57. Six conduction edges by internal photoemission were from 0.4 eV too low to 1.4 eV too high. These figures are from before hydrogen was tethered to the anions in the melt. The channel's gap, which the barrier for electrons subtracts, is unchecked, as are the density, the permittivity and the bonds.", "properties": {}}, "caveats": ["The barriers rest on the dipoles of the film's faces, which the potential and the assumed amount of hydrogen set, and the standard errors leave that out. The potential feels no long-range field, and nothing keeps a film unpolarised. So a stack's barriers are for the film's middle, between faces whose own can differ by 2 eV. An insulator that is grown on a sheet may meet it quite differently, and its screening of the sheet's gap isn't included.", "A stack has a gap if r²SCAN gives it over 0.3 eV at its one k-point. The others are averaged in, and the mean is unsound if they are the majority.", "By our own rule, a cell is partly crystallised if its cations' strongest Bragg peak is over half a perfect crystal's. Glassy ones have 0.15 to 0.4 of it, and some lie between.", "The hybrid's gaps of these glasses can miss those of real films by about 2 eV either way. Silica's is 9.9 eV against a measured 8.9 (Afanas'ev and Stesmans, 2000).", "The quick quench leaves defects in some films, such as molecules of water, or silicon with under four anions."], "against_photoemission": "This very pair wasn't compared. In the check's Al₂O₃ on monolayer MoS₂, the insulator's conduction edge over the channel's valence edge is 0.31 eV above one group's measured value, and the barrier for holes is 0.61 eV below one group's measured value. In the check's Al₂O₃ on multilayer MoS₂, the barrier for holes is within 0.1 eV of the median of 2 series of measurements (whose values span 0.0 eV). Nitrogen moves the valence edge, and this design may miss by another amount.", "this_stack": {"electron_barrier_ev": 2.323, "hole_barrier_ev": 1.24, "r2scan_gap_at_one_k_point_ev": 0.942}, "mean_of_all_stacks": {"electron_barrier_ev": 2.554, "hole_barrier_ev": 1.006, "percent_with_a_gap": 87.5}, "partly_crystallised": false, "strongest_bragg_peak_of_the_cations": 0.153, "closest_pair_across_without_hydrogen": {"atoms": "S–O", "angstrom": 3.0}, "hydrogens_on_no_anion": 0, "oxygens_with_two_or_more_hydrogens": 0, "quench_ps": 13.8, "structure_from_learned_potential": {"lattice_angstrom": [[11.0, 0.0, 0.0], [-5.5, 9.526, 0.0], [0.0, 0.0, 26.397]], "sites_fractional": [["Mo", 0.162, 0.6767, 0.0525], ["S", 0.8282, 0.3423, 0.9928], ["S", 0.8278, 0.3419, 0.1103], ["Mo", 0.3283, 0.0102, 0.0529], ["S", 0.9956, 0.68, 0.9947], ["S", 0.9941, 0.6759, 0.1113], ["Mo", 0.1618, 0.1759, 0.0521], ["S", 0.8301, 0.8438, 0.9932], ["S", 0.8262, 0.8428, 0.1113], ["Mo", 0.3296, 0.5091, 0.051], ["S", 0.9954, 0.1754, 0.993], ["S", 0.9951, 0.176, 0.111], ["Mo", 0.4951, 0.843, 0.0518], ["S", 0.1625, 0.5103, 0.9931], ["S", 0.1642, 0.5087, 0.1101], ["Mo", 0.4942, 0.3415, 0.051], ["S", 0.1606, 0.0083, 0.9943], ["S", 0.1622, 0.0112, 0.1119], ["Mo", 0.6619, 0.6766, 0.0512], ["S", 0.3276, 0.3414, 0.9924], ["S", 0.3296, 0.3435, 0.1102], ["Mo", 0.8286, 0.0093, 0.0519], ["S", 0.4952, 0.6768, 0.9923], ["S", 0.4948, 0.6755, 0.1103], ["Mo", 0.6612, 0.1753, 0.0516], ["S", 0.3275, 0.8443, 0.9942], ["S", 0.3289, 0.843, 0.1115], ["Mo", 0.8281, 0.5093, 0.0517], ["S", 0.4944, 0.1744, 0.993], ["S", 0.4964, 0.1779, 0.1108], ["Mo", 0.9945, 0.8442, 0.0533], ["S", 0.6623, 0.5094, 0.9921], ["S", 0.6598, 0.5081, 0.1096], ["Mo", 0.9954, 0.3419, 0.0517], ["S", 0.6621, 0.0093, 0.9928], ["S", 0.6619, 0.01, 0.1108], ["Al", 0.8276, 0.8689, 0.3559], ["O", 0.6748, 0.0673, 0.6324], ["O", 0.3169, 0.0494, 0.5566], ["O", 0.2787, 0.6803, 0.5418], ["N", 0.1061, 0.8027, 0.8279], ["Al", 0.6837, 0.1069, 0.8015], ["Ca", 0.4968, 0.7631, 0.7241], ["Al", 0.1387, 0.978, 0.8329], ["Al", 0.083, 0.59, 0.2755], ["N", 0.534, 0.4059, 0.2882], ["O", 0.8348, 0.7076, 0.6893], ["O", 0.5475, 0.0129, 0.8442], ["O", 0.9527, 0.6382, 0.4102], ["O", 0.1235, 0.5432, 0.6303], ["Al", 0.8637, 0.3087, 0.3434], ["Al", 0.4951, 0.685, 0.3999], ["N", 0.7646, 0.688, 0.3267], ["Ca", 0.4227, 0.3831, 0.4659], ["O", 0.0027, 0.0064, 0.8527], ["O", 0.87, 0.5693, 0.7696], ["Al", 0.5685, 0.9992, 0.5037], ["O", 0.7421, 0.2896, 0.7986], ["Al", 0.9248, 0.4224, 0.6339], ["O", 0.488, 0.2133, 0.6309], ["O", 0.8388, 0.0977, 0.8111], ["O", 0.5884, 0.6053, 0.724], ["N", 0.3749, 0.8289, 0.6462], ["O", 0.3292, 0.7581, 0.8885], ["O", 0.247, 0.7362, 0.2867], ["N", 0.9262, 0.3836, 0.7019], ["O", 0.8084, 0.2157, 0.2802], ["Al", 0.7065, 0.8478, 0.4577], ["Al", 0.6042, 0.5322, 0.5685], ["Al", 0.6698, 0.6734, 0.6604], ["Al", 0.2355, 0.0989, 0.719], ["Al", 0.0779, 0.325, 0.4399], ["Al", 0.973, 0.8022, 0.4403], ["O", 0.6965, 0.1281, 0.362], ["O", 0.559, 0.5007, 0.6335], ["O", 0.621, 0.8006, 0.653], ["O", 0.2733, 0.407, 0.8177], ["Al", 0.7647, 0.1446, 0.5757], ["O", 0.5474, 0.8706, 0.5521], ["Al", 0.232, 0.8375, 0.6805], ["Al", 0.7922, 0.3919, 0.7422], ["N", 0.307, 0.0667, 0.8781], ["N", 0.7727, 0.7117, 0.5879], ["O", 0.7704, 0.6284, 0.22], ["Al", 0.8633, 0.8708, 0.5508], ["Al", 0.7115, 0.0404, 0.3048], ["N", 0.6694, 0.8503, 0.3898], ["Al", 0.9064, 0.6874, 0.6292], ["O", 0.5425, 0.9141, 0.2942], ["O", 0.9848, 0.6702, 0.2989], ["O", 0.834, 0.8128, 0.4821], ["O", 0.1831, 0.2807, 0.4028], ["O", 0.5552, 0.2665, 0.4353], ["Al", 0.9518, 0.4787, 0.4375], ["O", 0.0574, 0.2262, 0.2478], ["Ca", 0.2587, 0.7433, 0.4498], ["O", 0.1395, 0.5865, 0.8099], ["O", 0.9366, 0.3231, 0.4047], ["Al", 0.9725, 0.3221, 0.2488], ["N", 0.4639, 0.9701, 0.4457], ["Al", 0.5505, 0.8878, 0.621], ["O", 0.1233, 0.8404, 0.4755], ["Al", 0.1892, 0.0018, 0.5067], ["Al", 0.2278, 0.7185, 0.602], ["Al", 0.1708, 0.108, 0.387], ["O", 0.1212, 0.5042, 0.4579], ["Al", 0.0351, 0.1475, 0.5535], ["O", 0.7151, 0.0098, 0.469], ["N", 0.6295, 0.1619, 0.5364], ["O", 0.2729, 0.553, 0.7287], ["O", 0.3435, 0.2846, 0.6966], ["Al", 0.6642, 0.32, 0.494], ["O", 0.7704, 0.8095, 0.788], ["O", 0.514, 0.7199, 0.4675], ["O", 0.305, 0.9892, 0.7154], ["O", 0.1536, 0.0626, 0.6567], ["Ca", 0.4452, 0.3939, 0.7771], ["Al", 0.4058, 0.0952, 0.4309], ["O", 0.4987, 0.5296, 0.3872], ["O", 0.0067, 0.5678, 0.8974], ["O", 0.3298, 0.0792, 0.3702], ["O", 0.4594, 0.5512, 0.5447], ["O", 0.8447, 0.5128, 0.6175], ["Al", 0.5174, 0.3535, 0.6688], ["O", 0.7893, 0.4175, 0.3496], ["O", 0.6229, 0.3454, 0.7171], ["Al", 0.7505, 0.6485, 0.7575], ["Ca", 0.0785, 0.2155, 0.7992], ["N", 0.0173, 0.4848, 0.2195], ["O", 0.0075, 0.9106, 0.2594], ["Al", 0.8619, 0.5983, 0.3504], ["O", 0.8468, 0.0348, 0.5612], ["Ca", 0.7837, 0.4719, 0.854], ["Ca", 0.1251, 0.4399, 0.5507], ["N", 0.0569, 0.9918, 0.5508], ["O", 0.1265, 0.6896, 0.7178], ["O", 0.2097, 0.1064, 0.7833], ["Al", 0.4934, 0.8418, 0.8602], ["N", 0.1124, 0.7979, 0.6217], ["Ca", 0.2292, 0.3791, 0.3204], ["Al", 0.162, 0.698, 0.8654], ["O", 0.6612, 0.8388, 0.8703], ["Al", 0.4939, 0.1999, 0.5668], ["Al", 0.6245, 0.9961, 0.4088], ["Ca", 0.5297, 0.0966, 0.6906], ["Ca", 0.8414, 0.1178, 0.6999], ["Al", 0.8773, 0.7348, 0.2667], ["Al", 0.1781, 0.2382, 0.6603], ["O", 0.4394, 0.6102, 0.299], ["Al", 0.4459, 0.6943, 0.5308], ["O", 0.3634, 0.7134, 0.3771], ["N", 0.0008, 0.9269, 0.3891], ["Al", 0.0565, 0.6758, 0.7783], ["Al", 0.1657, 0.9786, 0.6023], ["O", 0.6327, 0.0202, 0.7418], ["Al", 0.118, 0.525, 0.7004], ["N", 0.6411, 0.5452, 0.8217], ["O", 0.8373, 0.4336, 0.485], ["Al", 0.0207, 0.0711, 0.2783], ["O", 0.1481, 0.2717, 0.5989], ["Al", 0.403, 0.7491, 0.3098], ["Ca", 0.1811, 0.9102, 0.3108], ["Al", 0.2792, 0.5555, 0.7961], ["O", 0.8494, 0.9987, 0.3088], ["O", 0.0696, 0.2527, 0.4994], ["N", 0.5577, 0.3699, 0.5325], ["Al", 0.5668, 0.5705, 0.3222], ["O", 0.2704, 0.1247, 0.4578], ["Al", 0.8293, 0.9454, 0.8351], ["O", 0.07, 0.205, 0.7118], ["O", 0.1663, 0.1403, 0.3194], ["Al", 0.6161, 0.6923, 0.8282], ["Ca", 0.5621, 0.2546, 0.3459], ["O", 0.0393, 0.4269, 0.3115], ["O", 0.4575, 0.7023, 0.8105], ["O", 0.9124, 0.3022, 0.5885], ["H", 0.6095, 0.4419, 0.2605], ["H", 0.0187, 0.5132, 0.1833], ["H", 0.8039, 0.6198, 0.1874], ["H", 0.4437, 0.3578, 0.2676], ["H", 0.2867, 0.0237, 0.9134], ["H", 0.3482, 0.1715, 0.8838], ["H", 0.0207, 0.5056, 0.9192], ["H", 0.3861, 0.0514, 0.8637]]}, "structure_after_r2scan": {"lattice_angstrom": [[11.0, 0.0, 0.0], [-5.5, 9.526, 0.0], [0.0, 0.0, 26.397]], "sites_fractional": [["Mo", 0.1613, 0.7136, 0.0491], ["S", 0.8262, 0.3784, 0.9899], ["S", 0.8272, 0.3795, 0.1078], ["Mo", 0.3274, 0.0466, 0.05], ["S", 0.9949, 0.7158, 0.9904], ["S", 0.9941, 0.7122, 0.1086], ["Mo", 0.161, 0.2138, 0.0496], ["S", 0.8292, 0.8805, 0.99], ["S", 0.8265, 0.8796, 0.1087], ["Mo", 0.3295, 0.5467, 0.0489], ["S", 0.9947, 0.213, 0.9899], ["S", 0.9939, 0.2138, 0.1085], ["Mo", 0.4942, 0.8795, 0.049], ["S", 0.1635, 0.5471, 0.9904], ["S", 0.1632, 0.5469, 0.1075], ["Mo", 0.4943, 0.3794, 0.0487], ["S", 0.16, 0.0463, 0.9909], ["S", 0.1609, 0.0474, 0.1092], ["Mo", 0.6616, 0.7137, 0.0487], ["S", 0.3274, 0.3789, 0.9896], ["S", 0.3288, 0.3803, 0.1084], ["Mo", 0.8278, 0.0464, 0.0492], ["S", 0.4951, 0.7136, 0.9896], ["S", 0.4953, 0.7133, 0.1082], ["Mo", 0.6605, 0.2121, 0.0492], ["S", 0.3274, 0.8811, 0.9906], ["S", 0.3278, 0.8793, 0.1087], ["Mo", 0.8278, 0.5466, 0.0487], ["S", 0.4938, 0.212, 0.9901], ["S", 0.495, 0.2139, 0.1086], ["Mo", 0.994, 0.8802, 0.0501], ["S", 0.6612, 0.5465, 0.9893], ["S", 0.6603, 0.546, 0.1073], ["Mo", 0.9947, 0.3798, 0.0489], ["S", 0.661, 0.0458, 0.9898], ["S", 0.6608, 0.0459, 0.1083], ["Al", 0.8279, 0.8598, 0.3566], ["O", 0.677, 0.0632, 0.6324], ["O", 0.3156, 0.0414, 0.5576], ["O", 0.2793, 0.676, 0.5417], ["N", 0.1027, 0.7906, 0.8298], ["Al", 0.6851, 0.0995, 0.8019], ["Ca", 0.4957, 0.7548, 0.7245], ["Al", 0.1344, 0.9657, 0.834], ["Al", 0.0836, 0.5803, 0.2763], ["N", 0.5325, 0.3945, 0.2895], ["O", 0.8341, 0.6994, 0.6896], ["O", 0.5469, 0.0039, 0.8441], ["O", 0.955, 0.6298, 0.4105], ["O", 0.1275, 0.5362, 0.6308], ["Al", 0.8635, 0.299, 0.3444], ["Al", 0.4966, 0.6763, 0.4012], ["N", 0.7646, 0.6786, 0.3269], ["Ca", 0.4175, 0.3705, 0.4652], ["O", 0.0007, 0.9955, 0.8555], ["O", 0.8706, 0.5621, 0.7694], ["Al", 0.5684, 0.993, 0.5043], ["O", 0.7442, 0.2827, 0.7983], ["Al", 0.9288, 0.4147, 0.6331], ["O", 0.4876, 0.2058, 0.6316], ["O", 0.8387, 0.0898, 0.8136], ["O", 0.5881, 0.599, 0.7247], ["N", 0.3767, 0.822, 0.6464], ["O", 0.3292, 0.7511, 0.8905], ["O", 0.2472, 0.7266, 0.2879], ["N", 0.9273, 0.3757, 0.7015], ["O", 0.8087, 0.2064, 0.281], ["Al", 0.7081, 0.8418, 0.4587], ["Al", 0.5962, 0.5219, 0.5693], ["Al", 0.6694, 0.6661, 0.6606], ["Al", 0.2388, 0.0872, 0.7208], ["Al", 0.0782, 0.3161, 0.4416], ["Al", 0.9735, 0.7934, 0.4412], ["O", 0.6972, 0.1186, 0.3629], ["O", 0.5548, 0.4919, 0.6346], ["O", 0.6261, 0.7988, 0.6545], ["O", 0.2727, 0.3966, 0.8187], ["Al", 0.7672, 0.1406, 0.5755], ["O", 0.5492, 0.8644, 0.5528], ["Al", 0.2338, 0.8286, 0.6815], ["Al", 0.794, 0.3849, 0.7417], ["N", 0.3089, 0.0554, 0.8764], ["N", 0.7674, 0.7003, 0.5888], ["O", 0.7752, 0.621, 0.2194], ["Al", 0.8609, 0.8607, 0.5521], ["Al", 0.7121, 0.0317, 0.3054], ["N", 0.6699, 0.8415, 0.3906], ["Al", 0.9048, 0.6775, 0.6294], ["O", 0.5433, 0.9046, 0.2952], ["O", 0.9849, 0.6602, 0.2993], ["O", 0.8341, 0.8043, 0.4827], ["O", 0.1837, 0.272, 0.404], ["O", 0.5513, 0.2572, 0.4356], ["Al", 0.9526, 0.4697, 0.4388], ["O", 0.0567, 0.2153, 0.2475], ["Ca", 0.2566, 0.7342, 0.4505], ["O", 0.1392, 0.576, 0.8118], ["O", 0.9376, 0.3144, 0.4056], ["Al", 0.9734, 0.3125, 0.2499], ["N", 0.4627, 0.961, 0.4462], ["Al", 0.5534, 0.8828, 0.6215], ["O", 0.1232, 0.8323, 0.4766], ["Al", 0.1875, 0.9931, 0.508], ["Al", 0.2284, 0.7127, 0.6021], ["Al", 0.1687, 0.0978, 0.3882], ["O", 0.1213, 0.4947, 0.4592], ["Al", 0.0341, 0.1379, 0.555], ["O", 0.714, 0.0026, 0.4691], ["N", 0.6298, 0.1567, 0.5369], ["O", 0.2727, 0.5421, 0.7296], ["O", 0.3433, 0.2734, 0.6988], ["Al", 0.6611, 0.3132, 0.4943], ["O", 0.7712, 0.8025, 0.7891], ["O", 0.5169, 0.7107, 0.4689], ["O", 0.3098, 0.9796, 0.7173], ["O", 0.1537, 0.0512, 0.6593], ["Ca", 0.4461, 0.3885, 0.7776], ["Al", 0.4034, 0.0851, 0.4316], ["O", 0.499, 0.5207, 0.3877], ["O", 0.0049, 0.5584, 0.8994], ["O", 0.3288, 0.0698, 0.3707], ["O", 0.4474, 0.5402, 0.5478], ["O", 0.8467, 0.504, 0.6177], ["Al", 0.5165, 0.3454, 0.6697], ["O", 0.7893, 0.4083, 0.3497], ["O", 0.6241, 0.3388, 0.7176], ["Al", 0.7507, 0.6413, 0.7576], ["Ca", 0.0771, 0.2049, 0.7999], ["N", 0.0184, 0.475, 0.22], ["O", 0.0087, 0.9019, 0.2603], ["Al", 0.8623, 0.5891, 0.351], ["O", 0.8461, 0.0265, 0.5618], ["Ca", 0.7861, 0.468, 0.8522], ["Ca", 0.1464, 0.4335, 0.5541], ["N", 0.0545, 0.9808, 0.5526], ["O", 0.1299, 0.6814, 0.7193], ["O", 0.2037, 0.0922, 0.7841], ["Al", 0.4921, 0.8326, 0.8603], ["N", 0.1126, 0.789, 0.6228], ["Ca", 0.2305, 0.3703, 0.3221], ["Al", 0.1613, 0.6882, 0.8667], ["O", 0.6592, 0.8294, 0.8714], ["Al", 0.4926, 0.1927, 0.5675], ["Al", 0.6223, 0.9855, 0.4093], ["Ca", 0.5331, 0.0903, 0.6908], ["Ca", 0.8405, 0.1054, 0.6994], ["Al", 0.879, 0.7258, 0.2673], ["Al", 0.1777, 0.2268, 0.6628], ["O", 0.4389, 0.6, 0.2996], ["Al", 0.4463, 0.6891, 0.5316], ["O", 0.365, 0.7046, 0.3781], ["N", 0.0004, 0.917, 0.3896], ["Al", 0.0571, 0.6665, 0.7794], ["Al", 0.1652, 0.9695, 0.6038], ["O", 0.6348, 0.0124, 0.7423], ["Al", 0.1187, 0.5156, 0.7009], ["N", 0.6412, 0.5376, 0.8219], ["O", 0.8327, 0.4275, 0.4841], ["Al", 0.0212, 0.0622, 0.279], ["O", 0.1508, 0.2584, 0.6009], ["Al", 0.4034, 0.7396, 0.3106], ["Ca", 0.1816, 0.9018, 0.312], ["Al", 0.2782, 0.5447, 0.7968], ["O", 0.8503, 0.9903, 0.3097], ["O", 0.0757, 0.245, 0.5009], ["N", 0.5521, 0.3614, 0.5327], ["Al", 0.5667, 0.561, 0.3228], ["O", 0.2667, 0.1139, 0.4581], ["Al", 0.8284, 0.9365, 0.8369], ["O", 0.0677, 0.1978, 0.713], ["O", 0.1654, 0.1325, 0.3207], ["Al", 0.6157, 0.6838, 0.8288], ["Ca", 0.5624, 0.2436, 0.347], ["O", 0.0396, 0.4168, 0.312], ["O", 0.4555, 0.6932, 0.8113], ["O", 0.9196, 0.2963, 0.587], ["H", 0.6084, 0.4292, 0.262], ["H", 0.0171, 0.5025, 0.1839], ["H", 0.8118, 0.6041, 0.1889], ["H", 0.4421, 0.3457, 0.269], ["H", 0.296, 0.0077, 0.9106], ["H", 0.3484, 0.1591, 0.8842], ["H", 0.0152, 0.4825, 0.9126], ["H", 0.3874, 0.0442, 0.8591]]}, "definitions": "The barrier for holes is the channel's valence edge less the insulator's, and that for electrons is the insulator's conduction edge less the channel's. By our own rule, the glass's valence edge passes over one filled level for every 20 anions, which in oxides usually puts it 0.2 to 0.7 eV under the highest, and with nitrogen can put it further. Its conduction edge passes over up to as many empty levels that are spread over fewer than ten atoms.", "run_times": ["r²SCAN and HSE06 on the channel in our DFT code, 2 runs (3 to 12 atoms): 8 to 30 s each on 16 vCPUs (AMD EPYC, Intel Xeon).", "melt, quench and vibrations of the glass with PET-MAD, 6 runs (125 atoms): 1,982 to 4,266 s each on 4 vCPUs (AMD EPYC).", "r²SCAN relaxation of the glass in our DFT code, 6 runs (125 atoms): 83 to 219 s each on 16 vCPUs (AMD EPYC, Intel Xeon).", "levels of the glass in our DFT code, once with HSE06 and twice with dielectric-dependent PBE0, 6 runs (125 atoms): 193 to 330 s each on 16 vCPUs (AMD EPYC, Intel Xeon).", "melt and quench of the film with PET-MAD, 16 runs (148 atoms): 2,238 to 3,817 s each on 4 vCPUs (AMD EPYC).", "relaxation of the sheet on the film with PET-MAD and D3, 16 runs (184 atoms): 375 to 925 s each on 4 vCPUs (AMD EPYC).", "r²SCAN+rVV10 relaxation of the stack in our DFT code, 16 runs (184 atoms): 57 to 142 s each on 16 vCPUs (AMD EPYC, Intel Xeon)."]}